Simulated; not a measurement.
{"material": "amorphous SiO₂/largely crystalline HfO₂ with an oxide layer of Po, at 10.9×10¹⁴ cations/cm²", "family": "thinner and thicker dipole layers between amorphous silica and largely crystalline hafnia", "design": {"dopant": "Po", "codopant": null, "share": 50, "cations": 12}, "added_cations_1e14_per_cm2": {"Po": 10.88}, "method": "Learned potentials made this structure. NEP89 quenched the two films, and PET-MAD relaxed them, and then, with every mass set to 25 u, melted the middle of the stack at 5000 K, held it at 3200 K for 4.5 ps, cooled it to 1400 K in 9 ps and then to 100 K, and relaxed it. r²SCAN at 500 eV (PAW, Γ point, dipole correction) then relaxed it for up to 12 steps, towards 0.12 eV/Å. Atoms tagged 0 stayed where the potentials put them, and those tagged 2 moved as one body. The undoped stacks' and crystalline oxides' values were calculated beforehand in the DFT code, with the same PAW files. A threshold shift is the vacuum step of a blank, which is the same stack with a layer of HfO₂, less this stack's. The blank's layer has as many cations as this one. What HSE06 adds to the blank is taken from a blank with eight. No cell was tested for whether bonds still join the silica to the hafnia.", "check_against_measurements": "At this dose the method failed its check. With La, Al and Y, mean shifts from the blank were 0.37 V off, where predicting no shift gives 0.29, though the three came out in the measured order. From the stack with no layer, which wasn't the check's zero, they were 0.20 V off. The measured values were interpolated or scaled from other doses, and the other elements and quantities are unchecked at this one. No measured shift was compared for Po.", "limits": "There is no silicon channel, gate metal or fixed charge, and the layer was put at the interface by hand. The potentials have no explicit long-range electrostatics. PET-MAD's energies favour large dipoles more than r²SCAN's do, so it probably exaggerates differences between layers. The slab's free faces can set its gap. The melt's height is fixed by an assumed volume for each oxide, which the added thickness mostly repeats.", "note": "This is one small glass. Its step scatters from glass to glass by 0.6 to 1.2 V, depending on the layer, so only the mean of many is a prediction. A state's shares are as the DFT code divides it among the atoms, and another division would give other shares.", "zero_of_the_shifts": "The blank only adds HfO₂ to HfO₂, which should shift nothing, yet its vacuum step lies 0.41 ± 0.05 V from that of the stack with no layer, for an unknown cause. So the zero of these shifts is unsure by about that much, and those from the blank were mostly more negative than the measured ones.", "threshold_shift_of_all_cells_V": {"mean": -0.994, "standard_error": 0.062, "cells": 125, "mean_from_the_stack_with_no_layer": -0.578}, "r2SCAN": {"vacuum_step_hafnia_less_silica_eV": -1.162, "slab_gap_eV": 2.872, "highest_filled_state_shares": {"Si": 0.0, "O": 0.95, "Hf": 0.03, "Po": 0.02}, "lowest_empty_state_shares": {"Si": 0.01, "O": 0.47, "Hf": 0.03, "Po": 0.49}, "threshold_shift_V": -0.501, "largest_force_left_eV_per_angstrom": 0.063, "dopants": {"Po": {"effective_coordination_number": 4.29, "oxygen_bond_angstrom": 2.134, "share_of_its_oxygens_on_Si": 0.38, "share_of_its_oxygens_on_Hf": 0.52}}, "Si_O_Si_bridges": 39, "oxygens_on_one_Si": 18, "O_O_bonds": 0}, "structure_from_the_learned_potentials": {"cell_angstrom": [10.5, 10.5, 31.0], "elements": "Si O O Si O O O O O O O O O O Si O O O O Si O Si O Si O O O Si O O Si O Si Si O O O O O Si O O Si Si Si Si Si O O O O O O Si Si O O O Si Si Si Si O O O O O O Si Si O O O O O Hf O O Hf Hf O O O Hf Hf O Hf O Hf O O Hf O O O O O O O O O O Hf Hf O Hf O Hf Hf Hf O O Hf O O O O O O O O Hf O O O O O O Hf O O Hf O Hf Hf O Hf O Hf Hf Hf O O O O O Po O O Po O O O O O Po O Po Po O O Po O O O O O Po O Po Po O O O O Po Po Po O O", "tags": "011000001100101101111111010100100110011011101011111001101100001100000110122221121212221222111222221221211121111121112211121121211222111122212122111111111111111111111111111111111111", "positions_angstrom": [[5.218, 5.362, 7.907], [8.767, 3.554, 12.21], [10.482, 3.716, 9.407], [4.324, 3.213, 6.018], [1.137, 1.319, 5.834], [6.629, 0.207, 6.036], [0.399, 10.289, 7.988], [4.559, 6.758, 7.348], [2.586, 4.52, 9.647], [8.719, 3.919, 17.758], [2.836, 3.386, 5.376], [2.194, 7.564, 6.564], [0.222, 6.229, 9.56], [7.838, 1.337, 8.154], [1.576, 3.33, 9.275], [6.294, 9.615, 12.511], [4.456, 1.588, 6.147], [8.882, 9.426, 9.162], [4.699, 6.87, 12.482], [0.738, 2.013, 15.658], [5.634, 5.637, 9.483], [4.331, 9.86, 9.345], [3.587, 0.358, 10.348], [6.755, 0.684, 12.914], [0.028, 6.51, 5.416], [6.602, 4.864, 11.722], [10.154, 7.907, 7.569], [0.989, 7.1, 10.646], [5.563, 3.87, 5.142], [4.366, 4.037, 7.441], [6.239, 3.686, 15.553], [4.326, 9.26, 6.196], [7.028, 4.199, 5.844], [9.717, 5.092, 9.05], [8.279, 5.315, 9.755], [3.38, 8.829, 8.56], [7.637, 2.713, 6.052], [5.614, 8.244, 15.552], [1.778, 2.166, 10.406], [1.472, 2.885, 6.113], [7.169, 7.458, 10.915], [5.117, 8.765, 10.23], [6.491, 8.966, 11.009], [0.607, 7.782, 6.246], [1.216, 6.183, 13.31], [0.201, 0.11, 6.367], [6.968, 5.879, 10.485], [3.589, 2.015, 12.454], [1.711, 6.93, 16.668], [8.382, 0.604, 13.081], [10.331, 8.841, 15.604], [1.792, 2.91, 7.704], [9.182, 0.542, 6.055], [7.19, 3.596, 12.585], [8.274, 0.414, 9.465], [9.522, 5.233, 7.465], [5.86, 0.835, 14.275], [1.562, 0.322, 12.205], [10.381, 8.952, 8.801], [7.81, 1.194, 6.552], [5.103, 0.162, 6.588], [3.623, 8.076, 7.135], [9.228, 1.29, 10.391], [0.73, 8.614, 10.115], [5.194, 0.178, 8.196], [0.514, 9.245, 5.532], [6.644, 5.122, 7.139], [0.252, 3.848, 5.64], [9.777, 5.136, 5.878], [2.667, 1.201, 11.38], [0.6, 5.511, 14.593], [8.309, 4.967, 5.156], [5.601, 7.758, 20.686], [5.362, 8.5, 24.033], [5.364, 5.781, 23.849], [1.866, 7.036, 25.43], [1.865, 5.782, 23.849], [1.774, 9.771, 20.168], [9.038, 5.806, 21.698], [5.36, 1.78, 25.422], [0.798, 4.779, 17.548], [3.61, 0.487, 25.787], [8.566, 7.63, 20.81], [7.111, 9.618, 24.319], [0.113, 4.373, 24.336], [1.86, 3.255, 24.04], [1.818, 0.73, 21.612], [7.109, 2.928, 25.856], [8.859, 1.78, 25.425], [8.862, 3.259, 24.044], [3.574, 9.802, 22.202], [7.181, 8.759, 19.766], [5.032, 4.845, 20.027], [7.111, 8.182, 25.852], [1.856, 0.532, 23.835], [8.866, 5.787, 23.855], [8.859, 0.533, 23.836], [1.864, 8.502, 24.032], [3.559, 7.014, 21.962], [0.11, 2.927, 25.858], [5.36, 0.53, 23.835], [3.52, 7.631, 18.664], [3.612, 4.37, 24.329], [3.686, 3.383, 20.435], [0.106, 4.584, 22.212], [5.316, 5.918, 21.624], [3.614, 8.184, 25.851], [1.817, 5.808, 21.79], [5.146, 0.674, 21.681], [2.168, 5.15, 15.896], [7.168, 5.068, 22.116], [6.407, 5.041, 16.452], [5.363, 7.034, 25.431], [6.814, 0.657, 18.533], [3.63, 4.548, 22.216], [0.037, 7.792, 18.615], [7.109, 0.486, 25.792], [3.616, 5.739, 25.804], [4.384, 10.367, 19.875], [6.684, 2.425, 16.477], [3.467, 1.913, 21.913], [3.613, 9.619, 24.315], [9.655, 5.386, 19.68], [2.244, 5.016, 12.761], [7.113, 5.739, 25.809], [2.148, 7.483, 13.748], [8.863, 8.505, 24.041], [0.163, 9.886, 22.222], [0.017, 8.505, 20.753], [5.363, 3.254, 24.037], [0.12, 5.74, 25.812], [1.859, 1.78, 25.423], [4.342, 2.433, 18.533], [3.538, 8.442, 20.534], [4.249, 7.793, 14.114], [4.682, 3.447, 15.055], [0.114, 9.621, 24.317], [0.108, 0.486, 25.792], [8.865, 7.037, 25.437], [1.898, 6.369, 18.53], [7.112, 4.373, 24.334], [2.111, 4.734, 20.057], [3.61, 2.928, 25.852], [0.117, 8.183, 25.851], [1.718, 7.312, 20.381], [7.015, 10.363, 10.327], [9.872, 1.854, 12.335], [7.161, 6.596, 18.774], [0.197, 1.89, 21.378], [8.847, 1.074, 21.352], [3.434, 5.186, 17.627], [6.515, 2.15, 12.166], [5.856, 8.838, 18.146], [1.551, 0.556, 15.472], [9.143, 10.018, 19.994], [8.812, 6.02, 17.821], [8.304, 8.963, 17.682], [6.425, 10.044, 16.631], [6.62, 2.661, 18.654], [8.556, 2.406, 19.792], [0.114, 7.081, 22.168], [5.032, 6.562, 17.235], [0.129, 1.881, 17.187], [7.075, 3.859, 14.167], [3.95, 6.216, 15.337], [2.192, 1.932, 19.764], [2.594, 6.954, 10.746], [3.9, 1.581, 14.576], [6.832, 10.003, 21.544], [10.235, 9.516, 17.475], [3.25, 0.72, 18.377], [5.755, 2.297, 20.758], [1.971, 3.073, 15.606], [3.315, 9.65, 14.111], [10.15, 2.124, 14.498], [10.448, 3.311, 18.818], [3.689, 5.345, 11.354], [1.263, 9.543, 14.01], [4.513, 0.388, 16.589], [0.301, 6.791, 12.1]]}, "structure_after_r2SCAN": {"cell_angstrom": [10.5, 10.5, 31.0], "elements": "Si O O Si O O O O O O O O O O Si O O O O Si O Si O Si O O O Si O O Si O Si Si O O O O O Si O O Si Si Si Si Si O O O O O O Si Si O O O Si Si Si Si O O O O O O Si Si O O O O O Hf O O Hf Hf O O O Hf Hf O Hf O Hf O O Hf O O O O O O O O O O Hf Hf O Hf O Hf Hf Hf O O Hf O O O O O O O O Hf O O O O O O Hf O O Hf O Hf Hf O Hf O Hf Hf Hf O O O O O Po O O Po O O O O O Po O Po Po O O Po O O O O O Po O Po Po O O O O Po Po Po O O", "tags": "011000001100101101111111010100100110011011101011111001101100001100000110122221121212221222111222221221211121111121112211121121211222111122212122111111111111111111111111111111111111", "positions_angstrom": [[5.218, 5.362, 7.907], [8.791, 3.544, 12.211], [10.476, 3.706, 9.417], [4.324, 3.213, 6.018], [1.137, 1.319, 5.834], [6.629, 0.207, 6.036], [0.399, 10.289, 7.988], [4.559, 6.758, 7.348], [2.59, 4.472, 9.686], [8.703, 3.87, 17.709], [2.836, 3.386, 5.376], [2.194, 7.564, 6.564], [0.252, 6.215, 9.526], [7.838, 1.337, 8.154], [1.568, 3.312, 9.271], [6.302, 9.587, 12.49], [4.456, 1.588, 6.147], [8.877, 9.412, 9.155], [4.699, 6.837, 12.458], [0.761, 1.913, 15.661], [5.632, 5.631, 9.482], [4.335, 9.855, 9.338], [3.588, 0.323, 10.37], [6.768, 0.664, 12.855], [0.028, 6.51, 5.416], [6.606, 4.844, 11.694], [10.154, 7.907, 7.569], [1.0, 7.086, 10.623], [5.563, 3.87, 5.142], [4.366, 4.037, 7.441], [6.217, 3.633, 15.515], [4.326, 9.26, 6.196], [7.028, 4.199, 5.844], [9.724, 5.085, 9.042], [8.292, 5.312, 9.753], [3.38, 8.829, 8.56], [7.637, 2.713, 6.052], [5.598, 8.198, 15.502], [1.745, 2.12, 10.376], [1.472, 2.885, 6.113], [7.179, 7.442, 10.905], [5.139, 8.752, 10.198], [6.504, 8.949, 10.991], [0.607, 7.782, 6.246], [1.192, 6.143, 13.29], [0.201, 0.11, 6.367], [6.972, 5.868, 10.47], [3.553, 2.007, 12.438], [1.681, 6.873, 16.611], [8.393, 0.571, 13.032], [10.314, 8.786, 15.512], [1.792, 2.91, 7.704], [9.182, 0.542, 6.055], [7.208, 3.577, 12.545], [8.278, 0.406, 9.449], [9.522, 5.233, 7.465], [5.862, 0.832, 14.202], [1.526, 0.333, 12.212], [10.381, 8.952, 8.801], [7.81, 1.194, 6.552], [5.103, 0.162, 6.588], [3.623, 8.076, 7.135], [9.254, 1.266, 10.368], [0.721, 8.607, 10.122], [5.194, 0.178, 8.196], [0.514, 9.245, 5.532], [6.644, 5.122, 7.139], [0.252, 3.848, 5.64], [9.777, 5.136, 5.878], [2.644, 1.182, 11.365], [0.566, 5.44, 14.554], [8.309, 4.967, 5.156], [5.58, 7.716, 20.618], [5.314, 8.464, 23.956], [5.315, 5.745, 23.772], [1.817, 6.999, 25.354], [1.816, 5.746, 23.772], [1.738, 9.722, 20.093], [8.99, 5.775, 21.644], [5.312, 1.744, 25.345], [0.778, 4.717, 17.504], [3.562, 0.451, 25.71], [8.526, 7.584, 20.724], [7.063, 9.582, 24.242], [0.064, 4.337, 24.26], [1.811, 3.219, 23.963], [1.788, 0.692, 21.539], [7.061, 2.891, 25.78], [8.811, 1.744, 25.348], [8.814, 3.222, 23.967], [3.535, 9.77, 22.117], [7.142, 8.714, 19.696], [4.996, 4.826, 19.942], [7.063, 8.146, 25.776], [1.807, 0.496, 23.759], [8.818, 5.75, 23.778], [8.811, 0.497, 23.759], [1.816, 8.466, 23.956], [3.523, 6.981, 21.892], [0.062, 2.891, 25.781], [5.312, 0.493, 23.758], [3.522, 7.571, 18.595], [3.564, 4.334, 24.252], [3.656, 3.354, 20.342], [0.056, 4.547, 22.125], [5.273, 5.881, 21.562], [3.566, 8.148, 25.775], [1.773, 5.758, 21.723], [5.11, 0.64, 21.614], [2.161, 5.082, 15.844], [7.121, 5.034, 22.031], [6.377, 4.99, 16.41], [5.315, 6.998, 25.355], [6.81, 0.596, 18.456], [3.592, 4.508, 22.122], [0.007, 7.733, 18.54], [7.061, 0.449, 25.715], [3.567, 5.702, 25.727], [4.376, 10.314, 19.802], [6.68, 2.38, 16.429], [3.44, 1.877, 21.819], [3.565, 9.582, 24.238], [9.623, 5.337, 19.63], [2.254, 4.998, 12.756], [7.065, 5.703, 25.732], [2.098, 7.455, 13.741], [8.815, 8.469, 23.964], [0.094, 9.858, 22.126], [-0.011, 8.446, 20.671], [5.314, 3.218, 23.96], [0.072, 5.703, 25.735], [1.811, 1.744, 25.347], [4.342, 2.397, 18.444], [3.503, 8.395, 20.468], [4.228, 7.747, 14.093], [4.664, 3.386, 15.012], [0.066, 9.584, 24.24], [0.059, 0.449, 25.715], [8.817, 7.001, 25.36], [1.89, 6.311, 18.468], [7.064, 4.336, 24.257], [2.046, 4.659, 19.986], [3.562, 2.892, 25.776], [0.069, 8.147, 25.774], [1.691, 7.256, 20.312], [7.03, 10.363, 10.337], [9.863, 1.831, 12.29], [7.136, 6.559, 18.663], [0.174, 1.837, 21.288], [8.854, 0.966, 21.3], [3.417, 5.118, 17.574], [6.544, 2.131, 12.097], [5.827, 8.789, 18.073], [1.585, 0.452, 15.522], [9.125, 9.96, 19.895], [8.804, 5.938, 17.779], [8.306, 8.906, 17.551], [6.406, 9.996, 16.575], [6.649, 2.601, 18.62], [8.548, 2.318, 19.733], [0.075, 7.047, 22.094], [5.025, 6.507, 17.194], [0.139, 1.828, 17.18], [7.046, 3.821, 14.123], [3.916, 6.163, 15.284], [2.17, 1.882, 19.662], [2.603, 6.936, 10.72], [3.913, 1.525, 14.542], [6.811, 9.988, 21.463], [10.221, 9.419, 17.39], [3.264, 0.691, 18.316], [5.741, 2.245, 20.671], [1.982, 2.986, 15.576], [3.316, 9.606, 14.073], [10.22, 1.955, 14.455], [10.438, 3.264, 18.792], [3.679, 5.336, 11.347], [1.266, 9.509, 13.99], [4.503, 0.363, 16.507], [0.301, 6.754, 12.067]]}, "run_times": ["melt and quench of 2 cells with the learned potential PET-MAD, 64 runs (180 atoms): 2,282 to 5,614 s each on 4 vCPUs (AMD EPYC, Intel Xeon).", "r²SCAN relaxation, 125 runs (180 atoms): 620 to 2,383 s each on 16 vCPUs (AMD EPYC, Intel Xeon).", "HSE06 single point, 4 runs (180 atoms): 995 to 1,113 s each on 16 vCPUs (AMD EPYC)."]}